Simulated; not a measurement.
{"formula": "Zr5GaSn3", "space_group": "P6_3/mcm", "property": "surface energy and work function", "of": {"face": "(1 0 -1 1)", "termination": "half a plane of Zr2Ga, with Sn at 0.64 Å beneath it as cut"}, "method": {"name": "r²SCAN on a slab", "program": "dft", "known_error": "In our r²SCAN tests, work functions were 0.2 eV too low on average and up to 0.7 (37 faces of 16 crystals), and five elements' mean surface energies within 21% of measurement; compounds' are untested."}, "notes": ["The surface stress is rough: in our test on one face of a metal, it went from 0.8 to 1.9 N/m with the mesh and the thickness.", "The cut leaves half of one plane on each side, and a face that ends in a whole plane can have very different values.", "The cut breaks 20.4 Zr–Sn (2.99 to 3.14 Å), 19.2 Zr–Zr (2.95 to 3.74 Å), 3.6 Sn–Sn (3.52 Å), 3.6 Zr–Ga (2.73 Å) and 1.2 Ga–Ga (2.95 Å) bonds per nm², for the two new faces together.", "The slab is bare and stoichiometric. A learned potential (PET-OMat) chose its cut and starting positions, from which r²SCAN relaxed it. A reconstruction may have been missed, and no other thickness was tried.", "The values leave out spin–orbit coupling."], "structure": {"cell": {"a": 8.697, "c": 5.892}, "sites": [["Zr", "4d", "1/3", "2/3", 0], ["Zr", "6g", 0.2647, 0, 0.25], ["Ga", "2b", 0, 0, 0], ["Sn", "6g", 0.6111, 0, 0.25]], "relaxed_in": "r²SCAN", "starting_structure": "a measured one from the Crystallography Open Database", "slab": {"atoms": 108, "thickness_A": 13.9, "surface_cell": {"a": 10.5, "b": 16.17, "gamma": 78.2}}}, "values": {"surface_energy_J_per_m2": 1.74, "work_function_eV": 3.78, "tensile_surface_stress_averaged_over_directions_N_per_m": 1.4, "outer_atoms_move_out_from_slab_middle_A": {"Zr": -0.3, "Ga": 0.13}}, "ground_state": {"method": "r²SCAN", "program": "dft", "energy_above_hull_meV_per_atom": 0, "magnetic_order": "none"}, "notes_on_the_results": {"notes": ["Another cut of this face gives 1.76 J/m²."]}, "run_times": {"this_property": ["The learned potential PET-OMat, first guess at the structure, which DFT may not use (18 atoms): 11 s on 4 vCPUs (AMD EPYC).", "The learned potential PET-OMat, screening and relaxations of candidate slabs, 3 runs (at most 112 atoms): from 46 s (1 face) to 2.2 min (11 faces) on 16 vCPUs, summing to 4.5 min.", "r²SCAN relaxation in a fixed cell, 6 runs (cell with vacuum): from 34 s (36 atoms, 25 k-points, 5 steps) to 5.4 min (108 atoms, 12 k-points, 6 steps) on 16 vCPUs (AMD EPYC), summing to 15 min.", "r²SCAN single point, 10 runs: from 12 s (18 atoms, 539 k-points) to 5.6 min (108 atoms, 24 k-points, cell with vacuum) on 16 vCPUs (AMD EPYC), summing to 19 min.", "Together these used 10 vCPU-hours.", "These runs were for 6 cuts of its faces together."]}}